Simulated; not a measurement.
{"property": "capture of carriers at a defect's level", "host": "4H-SiC", "formula": "SiC", "space_group": "P6_3mc", "defect": "an interstitial Ir", "symbol": "Ir_i", "level": "(+2/+1)", "method": "Every value is calculated by DFT, and not measured, in our plane-wave PAW DFT code. Each is under its method's name: the screened hybrid HSE06; DD-r²SCAN, which is r²SCAN with a share of 1/ε∞ = 0.151 of unscreened exact exchange; the middle-range hybrid HISS; or plain r²SCAN, whose gap is too narrow. The cell has 160 sites, on r²SCAN's lattice, with a shifted 2×2×2 k-mesh and smooth cutoffs centred on 390 eV (HSE06 and HISS) and 570 eV (DD-r²SCAN and r²SCAN). Each charge's start came from a search of many sites, shapes and spins in r²SCAN and HSE06. HSE06 relaxed those starts. To find two states that a downhill path joins, one charge's structure is then given the other charge and relaxed. Each method relaxed both states at those spins, and followed each along the line through the minima, with closed shells kept unpolarised. Lower electronic states were searched for at both minima's structures, and not at the other points. The points take a looser SCF tolerance than the default, which moved a test's energy by under 0.2 meV. Where the carrier leaves its orbital on the defect, the difference of the two curves is extended as a straight line. Levels have Kumagai and Oba's correction (Phys. Rev. B 89, 195205), and count from that method's own band edges. The ions beyond the cell are added, as a second vibration that a point charge displaces, to the relaxation energies, Huang–Rhys factors, light, barriers and cross-sections. Cross-sections follow Alkauskas, Yan and Van de Walle (Phys. Rev. B 90, 075202), on each method's anharmonic curves. All take HSE06's electron–phonon coupling with the bands within 26 meV of the edge, uncorrected for the cell's charge, and a point charge's Sommerfeld factor at HSE06's harmonic mean mass. That analysis is by our own code. There is no spin–orbit coupling, dispersion term, vibrational entropy or narrowing of the gap by vibrations.", "lab_check": {"result": "This kind missed most of the marks that were set before it was compared with measurements. Only its levels passed. The figures are HSE06's, mostly for Si, Ge and GaN, and no gate oxide or silicon nitride was checked.", "levels": "Passed in HSE06 and DD-r²SCAN, and missed in the other two. 55 of 57 were found, and missed by 0.13 eV on average (10% of the gap), and by up to 0.67. DD-r²SCAN's missed by 0.13, HISS's by 0.18 and r²SCAN's by 0.28. Differences within a host missed by 0.14 eV, which is 90% of their mean size, though those over 0.2 eV had the right sign in 93% of pairs. The only three in oxides (Ga₂O₃ and ZnO) were all about 0.4 eV too shallow (34 to 71% of their depth). HSE06's gaps of GaN and AlN are 8% too narrow, and the other hybrids' 5 to 16% too wide. Oxides' gaps may be further off.", "relaxation_energies": "Missed. 20 were too large by 0.17 eV on average (53% of the measured mean), as an offset and not a factor, and the other hybrids' were larger still. In GaN about 0.07 eV of that comes from how the measured ones are defined. Changes within a host were good to 28%, and those over 0.1 eV had the right sign in 96% of pairs. Ten phonon energies were 37% too low, largely as they leave out the ions beyond the cell.", "light": "Missed. All 16 energies were too low, by 0.45 eV on average (17%; DD-r²SCAN's missed by 12% and HISS's by 11%) and by up to 1.3 in ZnO, though changes over 0.2 eV within a host all had the right sign. Ten widths in GaN were within 11% on average, but their order was unreliable.", "cross_sections": "Missed badly. 30 of 44 got a value. The 16 that release under three times their relaxation energy were off by a median factor of 10, and by up to 10⁵. The other 14 were off by a median factor of about 6,000, and by up to 10¹⁰ or more, nearly all too low, as were all 7 at attractive centres.", "barriers": "Missed. The cross-sections' own had a value for only 11, which missed by 0.02 eV on average, or as much as their size. Of the 16 classical barriers on the curves, 8 were under 0.1 eV, and the rest were 0.12 to 2.3 eV. So a high barrier or a small cross-section here doesn't show that the real capture is slow."}, "known_error": "A random sample, of 69 levels of 25 defects, was repeated in HSE06 in a cell about twice as large, at one k-point. In gaps over 2 eV the levels moved by 0.3% of the gap on average, the relaxation energies by 1.5% of their mean and the barriers by 5% of theirs. In narrower gaps those were 1.3%, 7% and 27%, the last mostly in a few cases. Cross-sections typically moved under twofold, but at worst by over 10⁵ (in Ge). By the later, fuller set of those repeats, about one in nine distances between the minima, and one in seven Huang–Rhys factors, moved by 10% or more. Searching 26 crossings in all coordinates changed their barriers by about 20% of their mean, and lowered 5 by over 0.1 eV. In a small cell, VASP's HSE06 repeated 172 sums of the two relaxation energies to 0.3% of their mean in the wider gaps, and to 0.5% in the narrower. In one more it ended in another electronic state, and was 55% higher. A barrier that rests on an extended curve is rough. Searching 47 defects again, with three times the random moves, found a state that was over 0.1 eV lower at 5 of their 154 stable charges (3%), all in oxides.", "definitions": "Q is the mass-weighted distance along the straight line from the higher charge's minimum (x = 0) to the lower's (x = 1). A charge's relaxation energy is its energy at the other's structure above its own minimum. Its phonon energy is from the cell's curvature along Q about that minimum, and its Huang–Rhys factor counts the phonons in its relaxation. A barrier on the curves is the least classical energy at which the two states meet, with the carrier at its band's edge. Tunnelling or a crossing off the line can make a real activation energy far lower, and a repulsive centre's field adds to it. Marcus's is (released − λ)²/4λ, for the mean relaxation energy λ, where the two are within twofold. A capture is inverted if it releases more than the final charge's relaxation energy. Light's energies are vertical ones, between the level and that band's edge. They're given where they lie in the gap and both charges keep the carrier on the defect, and don't show that it glows. A width is at half height, for a Gaussian. It takes one vibration along the line for all those in the cell, and so is narrower than they would give wherever soft and stiff ones both take part. A cross-section is for direct capture by many phonons alone, into one final structure, and is the coefficient over √(3kT/m), with the density-of-states mass. It leaves out capture through excited or hydrogen-like states, other vibrations, Auger capture and light, so a real one can be far larger. The carrier is taken to be in its band, though many oxides trap holes by themselves. A host's atom between the sites, with an empty site beside it, has sometimes just swung aside by about 1 Å, with its bonds whole. A small v is a vacancy.", "notes_with_values_in_HSE06_unless_they_name_another_method": ["Some of these results are doubtful; see the notes after them."], "band_gap_eV": {"HSE06": 3.14, "DD-r²SCAN": 3.5, "HISS": 3.68, "r²SCAN": 2.61}, "level_above_valence_band_eV": {"HSE06": 0.29, "DD-r²SCAN": 0.45, "HISS": 0.53, "r²SCAN": 0.01}, "distance_between_the_minima_u½Å": {"HSE06": 1.67, "DD-r²SCAN": 1.68, "HISS": 1.7, "r²SCAN": 1.59}, "longest_move_of_an_atom_Å": {"HSE06": 0.1, "DD-r²SCAN": 0.1, "HISS": 0.1, "r²SCAN": 0.1}, "part_of_each_relaxation_energy_from_ions_beyond_the_cell_eV": 0.09, "states": [{"charge": 2, "net_spin_μB": 1, "structure_in_HSE06": "One Ir lies between the sites, with 3 C at 1.77 to 2.16 Å and 4 Si at 2.20 to 2.56 Å. Of the host's other atoms, these have drawn apart: Si–C from 1.88 to 2.66 Å and Si–C from 1.88 to 2.64 Å.", "relaxation_energy_eV": {"HSE06": 0.4, "DD-r²SCAN": 0.41, "HISS": 0.46, "r²SCAN": 0.34}, "phonon_energy_meV": {"HSE06": 30, "DD-r²SCAN": 30, "HISS": 32, "r²SCAN": 29}, "Huang_Rhys_factor": {"HSE06": 11.0, "DD-r²SCAN": 11.0, "HISS": 12.0, "r²SCAN": 9.4}}, {"charge": 1, "net_spin_μB": 0, "structure_in_HSE06": "One Ir lies between the sites, with 3 C at 1.81 to 2.14 Å and 4 Si at 2.17 to 2.47 Å. Of the host's other atoms, these have drawn apart: Si–C from 1.88 to 2.67 Å and Si–C from 1.88 to 2.64 Å.", "relaxation_energy_eV": {"HSE06": 0.46, "DD-r²SCAN": 0.47, "HISS": 0.52, "r²SCAN": 0.4}, "phonon_energy_meV": {"HSE06": 35, "DD-r²SCAN": 36, "HISS": 38, "r²SCAN": 34}, "Huang_Rhys_factor": {"HSE06": 11.0, "DD-r²SCAN": 11.0, "HISS": 12.0, "r²SCAN": 10.0}}], "electron_capture": {"reaction": "Ir_i(+2) + e⁻ → Ir_i(+1)", "centre": "attractive", "energy_released_eV": {"HSE06": 2.85, "DD-r²SCAN": 3.05, "HISS": 3.15, "r²SCAN": 2.6}, "barrier_rests_on_an_extended_curve_in": "HSE06, DD-r²SCAN, HISS and r²SCAN", "barrier_on_the_curves_eV": {"HSE06": "over 2.5", "DD-r²SCAN": "over 2.5", "HISS": "over 2.5", "r²SCAN": "over 2.5"}, "Marcus's_barrier_eV": {"HSE06": "over 2.5", "DD-r²SCAN": "over 2.5", "HISS": "over 2.5", "r²SCAN": "over 2.5"}, "emitted_light_eV": {"HSE06": 2.39, "DD-r²SCAN": 2.58, "HISS": 2.63, "r²SCAN": 2.2}, "its_width_at_0_K_eV": {"HSE06": 0.35, "DD-r²SCAN": 0.36, "HISS": 0.38, "r²SCAN": 0.34}, "absorbed_light_that_frees_the_carrier_eV": {"DD-r²SCAN": 3.46, "HISS": 3.61}, "doubts_on_the_cross_section": "In HSE06 the capture releases over three times its relaxation energy, where one vibration gives far too little, and other routes usually take over. An attractive centre often captures much faster through its hydrogen-like states.", "direct_multiphonon_cross_section_at_300_K_cm²": {"HSE06": "under 1e-24", "DD-r²SCAN": "under 1e-24", "HISS": "under 1e-24", "r²SCAN": "under 1e-24"}, "in_HSE06": {"coupling_eV_per_u½Å": 0.05, "coupling_taken_at": "Ir_i(+1)", "Sommerfeld_factor_at_300_K": 19.0}}, "hole_capture": {"reaction": "Ir_i(+1) + h⁺ → Ir_i(+2)", "centre": "repulsive", "energy_released_eV": {"HSE06": 0.29, "DD-r²SCAN": 0.45, "HISS": 0.53, "r²SCAN": 0.01}, "barrier_rests_on_an_extended_curve_in": "DD-r²SCAN", "barrier_on_the_curves_eV": {"HSE06": 0.01, "DD-r²SCAN": 0.0, "HISS": 0.0, "r²SCAN": 0.09}, "Marcus's_barrier_eV": {"HSE06": 0.01, "DD-r²SCAN": 0.0, "HISS": 0.0, "r²SCAN": 0.09}, "emitted_light_eV": {"HISS": 0.07}, "absorbed_light_that_frees_the_carrier_eV": {"HSE06": 0.75, "DD-r²SCAN": 0.92, "HISS": 1.06, "r²SCAN": 0.41}, "direct_multiphonon_cross_section_at_300_K_cm²": {"HSE06": 3.1e-17, "DD-r²SCAN": 4.3e-17, "HISS": 4e-17, "r²SCAN": 7.5e-19}, "its_range_among_the_hybrids_in_decades": 0.1, "in_HSE06": {"coupling_eV_per_u½Å": 0.035, "coupling_taken_at": "Ir_i(+2)", "Sommerfeld_factor_at_300_K": 0.0028, "coefficient_at_300_K_cm³_per_s": 2.8e-10, "cross_section_cm²": {"150 K": 6.1e-18, "450 K": 5.9e-17}, "its_activation_energy_near_300_K_eV": 0.05}}, "agreement_between_methods": {"the_level_lies": {"in the gap's lower half": "HSE06, DD-r²SCAN, HISS and r²SCAN"}, "the_lower_barrier_on_the_curves_is": {"the hole's": "HSE06, DD-r²SCAN, HISS and r²SCAN"}, "the_electron's_capture_is": {"inverted": "HSE06, DD-r²SCAN, HISS and r²SCAN"}, "the_hole's_capture_is": {"not inverted": "HSE06 and r²SCAN", "inverted": "DD-r²SCAN and HISS"}, "range_of_λ_among_the_hybrids_as_percent_of_its_mean": 15}, "atoms_in_HSE06": {"orbital_that_takes_the_carrier": "By Löwdin's projections at x = 0.5 and one k-point, which can make like atoms differ, it has 31% on Ir1 (mostly d), 23% on C1 (mostly p) and 7% on C4 (mostly p), and 5% on the half of the atoms that is furthest from the defect.", "bonds_and_near_distances_that_change_most_Å_from_+2_to_+1": ["Si3–C1 1.988 → 1.857", "Si4–Ir1 2.559 → 2.453", "Si3–Ir1 2.386 → 2.472", "Si6–C4 1.888 → 1.847", "C1–Ir1 1.773 → 1.811", "Si5–C3 1.886 → 1.854"], "columns": "atom | place at x = 0, in Å from the defect's middle | move to x = 1, in Å | moments at x = 0 and 1, in μB | Bader charges likewise", "nearest_atoms": ["Ir1 | 0.00 0.00 0.00 | 0.06 -0.03 0.08 | 0.33 0.00 | -0.75 -0.95", "C1 | -1.54 0.88 -0.04 | 0.03 -0.02 -0.06 | 0.23 0.00 | -1.35 -1.61", "C2 | 0.48 -2.09 0.18 | -0.01 -0.04 -0.01 | 0.02 0.00 | -2.61 -2.62", "C3 | 2.06 0.63 0.18 | 0.03 0.03 -0.01 | 0.02 0.00 | -2.61 -2.62", "Si1 | 0.71 1.81 1.02 | 0.00 0.01 0.00 | 0.02 0.00 | 2.76 2.73", "Si2 | -1.21 -1.52 1.02 | -0.01 0.00 0.00 | 0.02 0.00 | 2.76 2.73", "Si3 | -1.16 0.67 -1.98 | -0.05 0.03 0.06 | 0.04 0.00 | 2.83 2.87", "Si4 | 2.08 -1.20 0.88 | -0.02 0.01 0.00 | 0.01 0.00 | 2.85 2.82", "C4 | -2.71 1.56 -2.40 | -0.02 0.01 -0.06 | 0.07 0.00 | -2.81 -2.86", "Si5 | 3.57 1.55 0.84 | 0.00 0.00 0.00 | 0.00 0.00 | 2.88 2.89", "Si6 | -2.68 1.54 -4.29 | -0.02 0.01 -0.02 | 0.02 0.00 | 2.87 2.89"]}, "curves_in_HSE06": {"columns": "x | Q in u½Å | the cell's energy in eV above its own minimum, of Ir_i(+2) | of Ir_i(+1). Brackets mark a point that the curve leaves out, as one charge's electrons are changing their state there or before it, and a dash one that wasn't obtained.", "points": ["-3.15 | -5.27 | 2.601 | (4.462)", "-2.28 | -3.80 | 1.389 | 2.993", "-1.45 | -2.42 | 0.584 | 1.831", "-0.68 | -1.13 | 0.133 | 0.944", "0.00 | 0.00 | 0.000 | 0.367", "0.25 | 0.42 | 0.019 | 0.213", "0.50 | 0.84 | 0.077 | 0.098", "0.75 | 1.25 | 0.174 | 0.025", "1.00 | 1.67 | 0.310 | 0.000", "1.59 | 2.67 | (0.774) | 0.157", "2.15 | 3.59 | (1.374) | 0.623", "2.68 | 4.48 | – | 1.421", "3.22 | 5.38 | – | 2.622"]}, "host_crystal": {"primitive_cell_Å": ["3.0779 0.0000 0.0000", "-1.5390 2.6655 0.0000", "0.0000 0.0000 10.0772"], "supercell_matrix": [[0, 4, 0], [2, -1, -1], [-5, -2, 0]], "nearest_image_Å": 12.3, "means_over_directions_in_r²SCAN": {"optical_permittivity": 6.64, "static_permittivity": 10.0, "mean_longitudinal_optical_phonon_meV": 121}, "masses_of_one_band_and_valley_in_HSE06": {"electron": {"density_of_states": 0.35, "harmonic_mean": 0.34}, "hole": {"density_of_states": 1.6, "harmonic_mean": 0.68}}}, "notes_on_the_results": {"notes_with_values_in_HSE06_unless_they_name_another_method": ["This Ir_i(+2) lies 0.11 eV above the lowest that was found at that charge, and so is metastable. The level between the two charges' lowest states is at 0.40 eV from the valence band's edge.", "Ir_i(+2) is never the lowest charge (a negative U), by at least 0.44 eV: +3 and +1 are equal at 0.85 eV from the valence band's edge."]}, "run_times": ["HSE06 relaxation and search for lower electronic states in our DFT code, 4 runs (161 atoms): 22 to 26 s each on one H100.", "HSE06 in our DFT code: both charges' relaxations, the points of both curves, and the searches for lower electronic states (161 atoms): 159 s on one H100.", "HSE06 relaxation of the perfect supercell, and band edges in the primitive cell, in our DFT code (160 atoms): 12 s on one H200.", "HSE06 electron–phonon couplings with the band edges in our DFT code (161 atoms): 116 s on one H100.", "DD-r²SCAN in our DFT code: both charges' relaxations, the points of both curves, and the searches for lower electronic states (161 atoms): 307 s on one H100.", "DD-r²SCAN relaxation of the perfect supercell, and band edges in the primitive cell, in our DFT code (160 atoms): 17 s on one H200.", "HISS in our DFT code: both charges' relaxations, the points of both curves, and the searches for lower electronic states (161 atoms): 208 s on one H100.", "HISS relaxation of the perfect supercell, and band edges in the primitive cell, in our DFT code (160 atoms): 33 s on one H200.", "r²SCAN in our DFT code: both charges' relaxations, the points of both curves, and the searches for lower electronic states (161 atoms): 2,009 s on 32 vCPUs (AMD EPYC 9755).", "r²SCAN relaxation of the perfect supercell, and band edges in the primitive cell, in our DFT code (160 atoms): 28 s on 32 vCPUs (AMD EPYC)."]}